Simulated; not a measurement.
{"formula": "NaSrInBr6", "space_group": "P-31c", "property": "electric field gradients and quadrupole couplings", "method": {"name": "r²SCAN+rVV10", "program": "dft", "known_error": "In our tests on 74 crystals, 83 quadrupole couplings of various elements lay typically 10% from the measured ones, and within 25% four times in five, though small ones can be far off."}, "notes": ["The gradients are for atoms at rest. Vzz is the tensor's principal value of largest size. A coupling is the size of eQVzz/h, for the isotope's tabulated quadrupole moment Q (Stone, IAEA, INDC(NDS)-0833, 2021).", "Spin–orbit coupling is left out, which can move the gradients at and beside In. In our tests it moved some heavy elements' by next to nothing, and Bi's in Bi₂Se₃ by over half.", "The remaining notes are on the crystal's structure and ground state.", "The gap of a halide in r²SCAN+rVV10 is typically 25 to 35% too narrow, by our tests."], "structure": {"cell": {"a": 7.293, "c": 12.569}, "sites": [["Na", "2b", 0, 0, 0], ["Sr", "2c", "1/3", "2/3", 0.25], ["In", "2d", "2/3", "1/3", 0.25], ["Br", "12i", 0.036, 0.3644, 0.6246]], "relaxed_in": "r²SCAN+rVV10", "starting_structure": "a calculated one from the Alexandria database"}, "values": {"sites": {"Na": {"Vzz_1e21_V_per_m2": 0.04, "asymmetry": 0.0, "isotope": "23Na", "quadrupole_coupling_size_MHz": 0.101, "highest_NQR_line_MHz": 0.051}, "Sr": {"Vzz_1e21_V_per_m2": 2.41, "asymmetry": 0.0, "isotope": "87Sr", "quadrupole_coupling_size_MHz": 17.8, "highest_NQR_line_MHz": 2.96}, "In": {"Vzz_1e21_V_per_m2": -0.28, "asymmetry": 0.0, "isotope": "115In", "quadrupole_coupling_size_MHz": 5.19, "highest_NQR_line_MHz": 0.865}, "Br": {"Vzz_1e21_V_per_m2": 24.6, "asymmetry": 0.53, "Vzz_axis": "towards a neighbouring In", "isotope": "79Br", "quadrupole_coupling_size_MHz": 183, "highest_NQR_line_MHz": 95.8}}}, "ground_state": {"method": "r²SCAN+rVV10", "program": "dft", "energy_above_hull_meV_per_atom": 40, "magnetic_order": "none"}, "notes_on_the_results": {"notes": ["By Löwdin's projections, Br's p orbital along the axis of Vzz holds 1.67 electrons, and the two across it 1.89 each on average. These counts move charge from anions to cations, so they compare only between sites with like neighbours, and to about 0.03 electron. In our tests such counts followed large changes of a gradient, but not always those of about 10%."]}, "run_times": {"this_property": ["r²SCAN+rVV10 single point with electric field gradients (18 atoms, 75 k-points): 11 s on 16 vCPUs (Intel Xeon).", "r²SCAN+rVV10 single point (18 atoms, 75 k-points): 17 s on 16 vCPUs (Intel Xeon).", "Together these used 7.5 vCPU-minutes."]}}